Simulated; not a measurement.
{"formula": "Fr2LiInSb2", "space_group": "Ibam", "property": "electric field gradients and quadrupole couplings", "method": {"name": "r²SCAN+rVV10", "program": "dft", "known_error": "In our tests on 74 crystals, 83 quadrupole couplings of various elements lay typically 10% from the measured ones, and within 25% four times in five, though small ones can be far off."}, "notes": ["The gradients are for atoms at rest. Vzz is the tensor's principal value of largest size. A coupling is the size of eQVzz/h, for the isotope's tabulated quadrupole moment Q (Stone, IAEA, INDC(NDS)-0833, 2021).", "Spin–orbit coupling is left out, which can move the gradients at and beside In and Sb. In our tests it moved some heavy elements' by next to nothing, and Bi's in Bi₂Se₃ by over half.", "We haven't compared a gradient at Fr with measurement, so the known error doesn't cover it.", "The remaining notes are on the crystal's structure and ground state.", "Nearly all the compounds of Fr from which the hull is built are copies of like elements' compounds, so a missing competing phase is likelier than usual.", "Without spin–orbit coupling, a narrow gap in r²SCAN+rVV10 of a compound of Sb, Te, Hg or Tl can be too wide as well as too narrow.", "With spin–orbit coupling a gap in r²SCAN+rVV10 is usually too narrow, so it needn't be nearer the real one than the gap without."], "caution": "Some of these results are doubtful; see the notes after them.", "structure": {"cell": {"a": 7.074, "b": 17.741, "c": 7.128}, "sites": [["Fr", "8j", 0.2383, 0.1753, 0], ["Li", "4a", 0, 0, 0.25], ["In", "4b", 0.5, 0, 0.25], ["Sb", "8j", 0.2382, 0.412, 0]], "relaxed_in": "r²SCAN+rVV10", "starting_structure": "a guess, made by putting other elements into another crystal's structure, with its cell estimated from like compounds, by learned potentials and a fit to DFT's volumes"}, "values": {"sites": {"Fr": {"Vzz_1e21_V_per_m2": -4.14, "asymmetry": 0.84}, "Li": {"Vzz_1e21_V_per_m2": 0.07, "asymmetry": 0.92, "isotope": "7Li", "quadrupole_coupling_size_MHz": 0.068, "highest_NQR_line_MHz": 0.039}, "In": {"Vzz_1e21_V_per_m2": 2.08, "asymmetry": 0.41, "isotope": "115In", "quadrupole_coupling_size_MHz": 38.8, "highest_NQR_line_MHz": 6.37}, "Sb": {"Vzz_1e21_V_per_m2": -20.9, "asymmetry": 0.04, "Vzz_axis": "at 89° to its shortest bond (to In)", "isotope": "121Sb", "quadrupole_coupling_size_MHz": 275, "highest_NQR_line_MHz": 82.5}}}, "ground_state": {"method": "r²SCAN+rVV10", "program": "dft", "energy_above_hull_meV_per_atom": 0, "magnetic_order": "none"}, "notes_on_the_results": {"notes": ["Among the atoms of Sb, Vzz lies along 2 different directions.", "By Löwdin's projections, Sb's p orbital along the axis of Vzz holds 1.65 electrons, and the two across it 1.29 each on average. These counts move charge from anions to cations, so they compare only between sites with like neighbours, and to about 0.03 electron. In our tests such counts followed large changes of a gradient, but not always those of about 10%.", "Where the asymmetry is near 1, Vzz's sign and axis say little."]}, "run_times": {"this_property": ["r²SCAN+rVV10 single point with electric field gradients (12 atoms, 120 k-points): 16 s on 16 vCPUs (Intel Xeon).", "r²SCAN+rVV10 single point (12 atoms, 120 k-points): 18 s on 16 vCPUs (Intel Xeon).", "Together these used 9.1 vCPU-minutes."]}}